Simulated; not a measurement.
{"material": "amorphous Ta₀.₉Si₀.₁O₂.₄₅ on GaN", "family": "amorphous insulators on GaN and silicon carbide", "design": {"channel": "GaN", "host": "Ta", "guest": "Si", "share": 0.1, "nitrogen": 0}, "what": "one cell of amorphous Ta₀.₉Si₀.₁O₂.₄₅", "formula": "Ta26O71Si3", "method": "Quenched from the melt with the learned potential PET-MAD, which also gave the vibrations, and relaxed with its cell in r²SCAN (our DFT code). The gap with vibrations is from one snapshot, so its difference from the gap at rest is noisy. A gap is at Γ. It passes over one filled level for every 20 anions, and up to as many empty ones that are spread over fewer than ten atoms. The optical permittivity is from r²SCAN in VASP.", "check_against_measurements": {"summary": "Barriers for holes were compared with 18 photoemission values from three groups, mostly of simple oxides on GaN. A change of insulator within one group's values was 0.63 eV off, against 1.03 eV for predicting no change, but among the metal oxides alone it was hardly better than predicting no change. Barriers for electrons failed the same check (1.6 eV off, no better than no change), and oxynitrides, the interface's own dipole and the other properties are unchecked.", "properties": {"barrier for holes": {"bar": "missed, with an error in a change of 0.63 eV, where 0.5 was allowed and predicting no change gives 1.03", "least_change_taken_as_resolved": "0.65 eV"}}, "failed": {"barrier for electrons": "an error in a change of 1.63 eV, against a bar of 0.50 and 1.60 for predicting no change"}}, "known_limit": "Against 12 measured cases on GaN and SiC, ten of this method's conduction edges were within about 0.8 eV, as often high as low. MgO's was about 3 eV too low, and that of an oxide of Al and Ti 1.5 eV too high. So a change in the barrier for electrons between insulators was no better than predicting none.", "caveats": ["By our own rule, a cell is partly crystallised if its cations' strongest Bragg peak is over half a perfect crystal's. Glassy ones have 0.15 to 0.4 of it, and some lie between.", "The hybrid's gaps of these glasses can miss those of real films by about 2 eV either way. Silica's is 9.9 eV against a measured 8.9 (Afanas'ev and Stesmans, 2000), and MgO's barriers on GaN are 2.3 eV for holes and 0.1 for electrons, against a measured 1.2 and 2.8 (Supardan and colleagues, 2019)."], "quench_ps": 13.8, "partly_crystallised": false, "density_g_cm3": 6.714, "optical_permittivity_zz": 3.732, "gap_ev": {"r2scan": 3.941, "hse06": 5.012, "dielectric_dependent_pbe0": 5.946, "dielectric_dependent_pbe0_with_vibrations": 5.74}, "cations": {"Si": {"anions_around": 4.333, "median_bond_angstrom": 1.638}, "Ta": {"anions_around": 5.769, "median_bond_angstrom": 1.954}}, "largest_force_left_ev_angstrom": 0.021, "structure_from_learned_potential": {"lattice_angstrom": [[11.56, 0.0, 0.0], [0.0, 11.56, 0.0], [0.0, 0.0, 11.56]], "sites_fractional": [["Si", 0.1884, 0.6499, 0.3588], ["Ta", 0.2751, 0.9122, 0.6461], ["Si", 0.785, 0.3431, 0.0567], ["Ta", 0.6843, 0.6168, 0.6106], ["Ta", 0.1795, 0.5475, 0.9405], ["O", 0.28, 0.6069, 0.4608], ["O", 0.2435, 0.4115, 0.8685], ["Ta", 0.5966, 0.1232, 0.1], ["O", 0.0847, 0.4576, 0.0601], ["O", 0.2104, 0.0572, 0.6247], ["O", 0.0523, 0.219, 0.9202], ["O", 0.3013, 0.855, 0.4853], ["O", 0.3421, 0.5758, 0.9913], ["Ta", 0.36, 0.2989, 0.8142], ["O", 0.1287, 0.5492, 0.2823], ["O", 0.7927, 0.737, 0.0017], ["O", 0.5737, 0.592, 0.0073], ["O", 0.008, 0.1581, 0.709], ["O", 0.4121, 0.7717, 0.6415], ["O", 0.76, 0.1638, 0.7507], ["O", 0.0518, 0.3653, 0.6066], ["O", 0.8843, 0.3372, 0.4309], ["Ta", 0.8279, 0.9997, 0.293], ["O", 0.6462, 0.7739, 0.6535], ["Ta", 0.0373, 0.7067, 0.7503], ["O", 0.8846, 0.3575, 0.7866], ["Ta", 0.1826, 0.8508, 0.0263], ["Ta", 0.5433, 0.8704, 0.7371], ["O", 0.9966, 0.578, 0.8913], ["O", 0.1798, 0.016, 0.3498], ["O", 0.3861, 0.9456, 0.7573], ["O", 0.0891, 0.7325, 0.4117], ["O", 0.9626, 0.8012, 0.8509], ["O", 0.5009, 0.2373, 0.745], ["O", 0.4333, 0.952, 0.303], ["Ta", 0.1154, 0.1668, 0.2973], ["Ta", 0.1334, 0.217, 0.6191], ["O", 0.8879, 0.0227, 0.9007], ["O", 0.8893, 0.5819, 0.1861], ["O", 0.3035, 0.1633, 0.8684], ["Ta", 0.0143, 0.4643, 0.2008], ["O", 0.583, 0.1376, 0.9415], ["O", 0.2724, 0.2368, 0.2828], ["O", 0.7963, 0.4703, 0.9887], ["O", 0.6457, 0.3186, 0.3567], ["Ta", 0.1762, 0.1472, 0.9862], ["Ta", 0.6093, 0.1146, 0.7732], ["Ta", 0.7434, 0.6214, 0.1193], ["O", 0.9475, 0.571, 0.6849], ["O", 0.5301, 0.585, 0.5593], ["Ta", 0.9295, 0.7359, 0.4609], ["O", 0.7309, 0.5866, 0.7707], ["O", 0.1116, 0.199, 0.463], ["Ta", 0.8632, 0.5065, 0.8302], ["O", 0.2721, 0.2907, 0.6712], ["O", 0.1283, 0.1159, 0.1368], ["O", 0.2516, 0.9132, 0.1531], ["O", 0.5017, 0.7519, 0.3829], ["O", 0.4634, 0.1821, 0.1677], ["Ta", 0.4162, 0.6914, 0.5021], ["Ta", 0.7784, 0.2584, 0.3264], ["O", 0.6833, 0.7329, 0.215], ["O", 0.4144, 0.4005, 0.1718], ["O", 0.4703, 0.7672, 0.1322], ["O", 0.9561, 0.5633, 0.4448], ["O", 0.1571, 0.8231, 0.7037], ["Ta", 0.9037, 0.1753, 0.8394], ["O", 0.1787, 0.6292, 0.7976], ["Ta", 0.5634, 0.8506, 0.2512], ["O", 0.1524, 0.6874, 0.0323], ["O", 0.8323, 0.2417, 0.9764], ["O", 0.0555, 0.323, 0.2647], ["O", 0.3188, 0.8091, 0.9438], ["O", 0.7331, 0.143, 0.1938], ["O", 0.7631, 0.4695, 0.5842], ["O", 0.6454, 0.3143, 0.0696], ["O", 0.5774, 0.9671, 0.1238], ["O", 0.469, 0.3786, 0.9264], ["O", 0.2673, 0.7368, 0.284], ["Ta", 0.4411, 0.7082, 0.9865], ["Ta", 0.9213, 0.444, 0.5458], ["Si", 0.3525, 0.2712, 0.1759], ["O", 0.6521, 0.4994, 0.1759], ["O", 0.9626, 0.778, 0.6082], ["O", 0.6346, 0.956, 0.8409], ["O", 0.8523, 0.3537, 0.1804], ["O", 0.8201, 0.9444, 0.1314], ["O", 0.5238, 0.757, 0.8573], ["O", 0.1645, 0.99, 0.9361], ["Ta", 0.2846, 0.9007, 0.3186], ["Ta", 0.5303, 0.4407, 0.0635], ["O", 0.8976, 0.8692, 0.3706], ["Ta", 0.8796, 0.8793, 0.9929], ["O", 0.6769, 0.9316, 0.3286], ["O", 0.2792, 0.261, 0.0584], ["O", 0.7719, 0.6836, 0.4902], ["O", 0.0169, 0.8631, 0.0673], ["O", 0.5667, 0.0185, 0.6486], ["O", 0.7798, 0.114, 0.4057], ["O", 0.9614, 0.0993, 0.283]]}, "structure_after_r2scan": {"lattice_angstrom": [[11.172, -0.051, -0.346], [-0.051, 11.331, -0.124], [-0.346, -0.124, 11.588]], "sites_fractional": [["Si", 0.1628, 0.6304, 0.4097], ["Ta", 0.2866, 0.9154, 0.6623], ["Si", 0.7846, 0.3428, 0.0366], ["Ta", 0.6853, 0.6002, 0.5958], ["Ta", 0.1737, 0.5553, 0.9217], ["O", 0.2523, 0.5992, 0.5249], ["O", 0.2311, 0.411, 0.8714], ["Ta", 0.6057, 0.0533, 0.1076], ["O", 0.0981, 0.4908, 0.0648], ["O", 0.2238, 0.0642, 0.6242], ["O", 0.0544, 0.2326, 0.9349], ["O", 0.307, 0.8565, 0.5035], ["O", 0.3239, 0.6178, 0.9852], ["Ta", 0.3638, 0.3111, 0.8152], ["O", 0.1292, 0.5315, 0.3074], ["O", 0.7755, 0.7372, 0.0085], ["O", 0.5763, 0.6052, 0.0362], ["O", 0.0219, 0.1657, 0.7027], ["O", 0.4178, 0.7642, 0.6577], ["O", 0.7559, 0.1652, 0.7425], ["O", 0.0398, 0.366, 0.5911], ["O", 0.9034, 0.4041, 0.3791], ["Ta", 0.8271, 0.0256, 0.2755], ["O", 0.6603, 0.7574, 0.658], ["Ta", 0.0326, 0.722, 0.7589], ["O", 0.8925, 0.3603, 0.7825], ["Ta", 0.1501, 0.8796, 0.0262], ["Ta", 0.5595, 0.8475, 0.7515], ["O", 0.99, 0.5843, 0.8878], ["O", 0.1685, 0.0022, 0.359], ["O", 0.4046, 0.946, 0.7792], ["O", 0.0961, 0.7643, 0.3921], ["O", 0.9092, 0.7986, 0.8326], ["O", 0.5078, 0.2354, 0.7613], ["O", 0.3988, 0.9213, 0.2893], ["Ta", 0.1368, 0.1525, 0.2846], ["Ta", 0.14, 0.2164, 0.6048], ["O", 0.9004, 0.0295, 0.8792], ["O", 0.903, 0.5878, 0.1898], ["O", 0.3076, 0.174, 0.87], ["Ta", 0.0221, 0.4576, 0.1969], ["O", 0.5908, 0.0989, 0.9537], ["O", 0.302, 0.21, 0.2915], ["O", 0.7963, 0.4741, 0.9778], ["O", 0.6442, 0.3287, 0.3657], ["Ta", 0.187, 0.1523, 0.9856], ["Ta", 0.6132, 0.1077, 0.7871], ["Ta", 0.7457, 0.6308, 0.1324], ["O", 0.9217, 0.5901, 0.6805], ["O", 0.5243, 0.5741, 0.5459], ["Ta", 0.9326, 0.7622, 0.4594], ["O", 0.6993, 0.5528, 0.753], ["O", 0.1138, 0.2029, 0.4448], ["Ta", 0.8517, 0.5064, 0.8233], ["O", 0.2749, 0.3054, 0.6649], ["O", 0.1703, 0.067, 0.1271], ["O", 0.1799, 0.8237, 0.1807], ["O", 0.5206, 0.7653, 0.4191], ["O", 0.4795, 0.1472, 0.1618], ["Ta", 0.3986, 0.6901, 0.5087], ["Ta", 0.7778, 0.2895, 0.3113], ["O", 0.6955, 0.7381, 0.2399], ["O", 0.4423, 0.3815, 0.1914], ["O", 0.4557, 0.7147, 0.1837], ["O", 0.0232, 0.6013, 0.477], ["O", 0.1628, 0.8327, 0.7195], ["Ta", 0.9141, 0.1806, 0.8291], ["O", 0.16, 0.6043, 0.7655], ["Ta", 0.547, 0.8306, 0.2736], ["O", 0.1259, 0.7465, 0.9282], ["O", 0.8271, 0.2374, 0.9591], ["O", 0.0796, 0.3011, 0.2251], ["O", 0.3241, 0.8572, 0.01], ["O", 0.7278, 0.1631, 0.1921], ["O", 0.7683, 0.4514, 0.5641], ["O", 0.6419, 0.3216, 0.0454], ["O", 0.5426, 0.8949, 0.0955], ["O", 0.4575, 0.4039, 0.9298], ["O", 0.2933, 0.6917, 0.3544], ["Ta", 0.4401, 0.7438, 0.0205], ["Ta", 0.9312, 0.4706, 0.5324], ["Si", 0.3814, 0.2489, 0.187], ["O", 0.6737, 0.49, 0.1891], ["O", 0.9679, 0.8056, 0.6068], ["O", 0.6844, 0.9297, 0.8502], ["O", 0.8622, 0.3544, 0.1599], ["O", 0.7745, 0.9756, 0.0982], ["O", 0.5209, 0.7603, 0.8803], ["O", 0.1595, 0.0007, 0.9139], ["Ta", 0.2495, 0.8655, 0.3271], ["Ta", 0.5377, 0.4457, 0.078], ["O", 0.8761, 0.892, 0.3707], ["Ta", 0.835, 0.8868, 0.9577], ["O", 0.6479, 0.9732, 0.2811], ["O", 0.2887, 0.2599, 0.0751], ["O", 0.7949, 0.6643, 0.4807], ["O", 0.981, 0.8876, 0.047], ["O", 0.575, 0.9997, 0.6671], ["O", 0.8209, 0.1469, 0.392], ["O", 0.9755, 0.0811, 0.2394]]}, "run_times": ["r²SCAN and HSE06 on the channel's crystal in our DFT code (4 atoms): 11 s on 16 vCPUs (Intel Xeon).", "melt, quench and vibrations of the glass with PET-MAD, 6 runs (100 atoms): 1,555 to 1,980 s each on 4 vCPUs (AMD EPYC).", "r²SCAN relaxation of the glass in our DFT code, 6 runs (100 atoms): 198 to 371 s each on 16 vCPUs (AMD EPYC, Intel Xeon).", "levels of the glass in our DFT code, once with HSE06 and twice with dielectric-dependent PBE0, 6 runs (100 atoms): 230 to 503 s each on 16 vCPUs (AMD EPYC, Intel Xeon).", "melt and quench of the insulator on the channel with PET-MAD, 10 runs (284 atoms): 719 to 1,578 s each on 16 vCPUs (AMD EPYC, Intel Xeon).", "r²SCAN relaxation of the stack in our DFT code, 10 runs (374 atoms): 384 to 669 s each on 16 vCPUs (AMD EPYC, Intel Xeon)."]}